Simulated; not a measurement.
{"formula": "Co2VGa", "space_group": "Fm-3m", "property": "optical response and colour of a metal", "method": {"name": "r²SCAN", "program": "dft", "known_error": "In our tests on 21 metals, its reflectance near 633 nm missed the measured one by 4 percentage points in the median, but by 19 to 28 in copper, TiN and AuAl₂, and in an earlier test by 38 in VN."}, "notes": ["The spectrum is that of independent particles, without local fields or spin–orbit coupling. The free electrons' damping isn't calculated, but taken as 0.1 eV. The transitions between bands are smeared by 0.1 eV, and their lifetimes, which would smooth peaks and dips, are left out.", "A reflectance is a flat surface's at normal incidence, and the colour is that of its mirror reflection in daylight. They and ε are means over polarisations. The film is free-standing and has that mean ε, and the sunlight is AM1.5G. The sphere is far smaller than the wavelength, and a value for a range is a mean over photon energy.", "These are the figures of the magnetic order that is given, and can change much with that order. The plasma energy and colour can be far off if the moments are false.", "The lowest plasmon is taken as the first energy at which ε₁ rises through zero with an ε₂ under 2, or under 5 if that zero is sharp. The strongest peak of energy loss can lie far higher. Over 8 eV ε₁ often grazes zero, so the plasmon can be many eV wide, and another zero could have counted. Its energy hasn't been tested against measurement.", "The remaining notes are on the crystal's structure and ground state.", "r²SCAN can give a metal moments that are too large, or that the real one lacks, and can choose the wrong order."], "structure": {"cell": {"a": 5.718}, "sites": [["Co", "8c", 0.25, 0.25, 0.25], ["V", "4a", 0, 0, 0], ["Ga", "4b", 0.5, 0.5, 0.5]], "relaxed_in": "r²SCAN", "starting_structure": "a measured one from the Crystallography Open Database"}, "values": {"unscreened_plasma_energy_of_free_electrons_eV": 2.81, "lowest_plasmon_eV": 16.88, "interband_onset_eV": null, "reflectance_percent": {"450 nm": 63, "550 nm": 64, "633 nm": 65, "650 nm": 63}, "permittivity_at_633_nm": {"ε1": 38, "ε2": 54}, "interband_ε2": {"0.5 eV": 16, "0.75 eV": 20, "1 eV": 15, "1.25 eV": 9.2, "1.5 eV": 11, "2 eV": 58, "3 eV": 25, "5 eV": 7.8}, "colour_CIELAB": {"L*": 85, "a*": 0, "b*": 1, "C*": 1}, "sunlight_absorbed_by_an_opaque_piece_percent": 43, "daylight_through_a_10_nm_film_percent": 7, "absorption_of_a_small_sphere_in_water_um2_per_um3": {"400 to 700 nm": 6.8, "700 to 1350 nm": 1.7}, "mean_interband_ε2_from_800_to_2500_nm": 14}, "ground_state": {"method": "r²SCAN", "program": "dft", "energy_above_hull_meV_per_atom": 0, "magnetic_order": "ferromagnetic"}, "notes_on_the_results": {"notes": ["The mean ε₁ first rises through zero at 0.44 eV, but with an ε₂ of 24 that is too damped to count as a plasmon. The lowest zero that is sharp, or has little loss, is the plasmon at 16.88 eV.", "Up to 8 eV, the mean ε₂ of the transitions between bands has local peaks of 20 at 0.7 eV and 59 at 2.1 eV. It is already over 1 at 0.3 eV, the lowest energy that is looked at, so no onset is given. A clear window, in which it stays under 1 just above the plasmon, is looked for only where the plasmon lies under 5 eV.", "The absorption of a small sphere of it in water has no strong, clear peak between 0.5 and 5 eV, but rises to 64 μm² per μm³ by 5 eV. The sphere's plasmon needs ε₁ near −3.5 and a small ε₂."]}, "run_times": {"this_property": ["r²SCAN single point with independent-particle optics (4 atoms, 17×17×17 k-mesh, 31 empty bands, spin-polarised): 6.2 min on 4 vCPUs (AMD EPYC)."]}}